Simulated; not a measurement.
{"formula": "Na2Ni(SO4)2·4H2O", "space_group": "P2_1/c", "property": "band gap", "method": {"name": "HSE06, without phonons or spin–orbit coupling", "program": "dft", "known_error": "In our tests on 44 magnetic insulators of 3d metals, HSE06 missed the measured gap, mostly an edge of absorption, by 0.7 eV on average, and was usually too wide."}, "notes": ["Excitations within a partly filled d shell can absorb light far below this gap.", "Coordinates of k are in the reciprocal axes of the conventional cell.", "The remaining notes are on the crystal's structure and ground state.", "r²SCAN+U can choose the wrong magnetic order, or give one to a crystal that really has none."], "caution": "The crystal's structure or ground state is in some doubt; see the notes after the results.", "values": {"band_gap_eV": 6.09, "gap_type": "direct", "valence_top_at": "zone-boundary point k = (0.5, 0, 0)", "conduction_bottom_at": "zone-boundary point k = (0.5, 0, 0)", "least_direct_gap_eV": 6.09, "sizes_of_the_largest_moments_within_atomic_spheres_μB": {"Ni": 1.75}}, "structure": {"cell": {"a": 5.468, "b": 8.162, "c": 11.006, "beta": 99.78}, "sites": [["Na", "4e", 0.1215, 0.0726, 0.3637], ["Ni", "2a", 0, 0, 0], ["H", "4e", 0.2361, 0.7249, 0.0122], ["H", "4e", 0.2208, 0.6364, 0.3432], ["H", "4e", 0.2308, 0.0551, 0.8202], ["H", "4e", 0.3233, 0.6925, 0.637], ["S", "4e", 0.3771, 0.2146, 0.6365], ["O", "4e", 0.1211, 0.5354, 0.336], ["O", "4e", 0.1736, 0.7126, 0.5764], ["O", "4e", 0.2113, 0.0846, 0.5796], ["O", "4e", 0.3207, 0.1272, 0.0718], ["O", "4e", 0.3571, 0.2314, 0.7696], ["O", "4e", 0.3589, 0.6737, 0.87]], "relaxed_in": "r²SCAN+U (U = 2.4 eV on Ni)", "starting_structure": "a measured one from the Crystallography Open Database"}, "ground_state": {"method": "r²SCAN+U", "program": "dft", "energy_above_hull_meV_per_atom": 0, "band_gap_eV": 4.75, "magnetic_order": "ferromagnetic", "kind_of_order_is_decided_in_this_method": false}, "notes_on_the_results": {"notes": ["Both edges belong to the minority spin.", "The remaining notes are on the crystal's structure and ground state.", "The magnetic order is undecided, since the lowest states are too close to rank with confidence."]}, "run_times": {"this_property": ["HSE06 single point with band energies (50 atoms, 18 k-points, bands at 7 k-points, spin-polarised): 3.0 min on 16 vCPUs (AMD EPYC)."]}}